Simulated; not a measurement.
{"material": "amorphous SiO₂/largely crystalline HfO₂ with an oxide layer of 50% Ra and 50% Th", "family": "dipole layers between amorphous silica and largely crystalline hafnia", "design": {"dopant": "Ra", "codopant": "Th", "share": 50}, "added_cations_1e14_per_cm2": {"Ra": 3.63, "Th": 3.63}, "method": "Learned potentials made this structure. NEP89 quenched the two films, and PET-MAD relaxed them, and then, with every mass set to 25 u, melted the middle of the stack at 5000 K, held it at 3200 K for 4.5 ps, cooled it to 1400 K in 9 ps and then to 100 K, and relaxed it. r²SCAN at 500 eV (PAW, Γ point, dipole correction) then relaxed it for up to 12 steps, towards 0.12 eV/Å. Atoms tagged 0 stayed where the potentials put them, and those tagged 2 moved as one body. The undoped stacks' and crystalline oxides' values were calculated beforehand in the DFT code, with the same PAW files. A threshold shift is the vacuum step of a blank, which is the same stack with a layer of HfO₂, less this stack's.", "check_against_measurements": "This method missed its check: for six elements, differences between mean shifts were 0.32 V off, where 0.25 was allowed and predicting no change gives 0.44. That supports a large change's direction, and not its size. The other quantities are unchecked. No measured shift was compared for Ra. No measured shift was compared for Th.", "limits": "There is no silicon channel, gate metal or fixed charge, and the layer was put at the interface by hand. The potentials have no explicit long-range electrostatics. PET-MAD's energies favour large dipoles more than r²SCAN's do, so it probably exaggerates differences between layers. The slab's free faces can set its gap. The melt's height is fixed by an assumed volume for each oxide, which the added thickness mostly repeats.", "note": "This is one small glass. Its step scatters from glass to glass by 0.6 to 1.2 V, depending on the layer, so only the mean of many is a prediction. A state's shares are as the DFT code divides it among the atoms, and another division would give other shares.", "zero_of_the_shifts": "The blank only adds HfO₂ to HfO₂, which should shift nothing, yet its vacuum step lies 0.26 ± 0.05 V from that of the stack with no layer, for an unknown cause. So the zero of these shifts is unsure by about that much, and those from the blank were mostly more negative than the measured ones.", "threshold_shift_of_all_cells_V": {"mean": -0.759, "standard_error": 0.076, "cells": 128, "mean_from_the_stack_with_no_layer": -0.494}, "r2SCAN": {"vacuum_step_hafnia_less_silica_eV": 1.837, "slab_gap_eV": 2.085, "highest_filled_state_shares": {"Si": 0.0, "O": 0.92, "Hf": 0.03, "Th": 0.0, "Ra": 0.05}, "lowest_empty_state_shares": {"Si": 0.32, "O": 0.59, "Hf": 0.0, "Th": 0.09, "Ra": 0.0}, "threshold_shift_V": -2.458, "largest_force_left_eV_per_angstrom": 0.053, "dopants": {"Ra": {"effective_coordination_number": 6.87, "oxygen_bond_angstrom": 2.817, "share_of_its_oxygens_on_Si": 0.21, "share_of_its_oxygens_on_Hf": 0.83}, "Th": {"effective_coordination_number": 5.09, "oxygen_bond_angstrom": 2.284, "share_of_its_oxygens_on_Si": 0.59, "share_of_its_oxygens_on_Hf": 0.55}}, "Si_O_Si_bridges": 42, "oxygens_on_one_Si": 13, "O_O_bonds": 0}, "structure_from_the_learned_potentials": {"cell_angstrom": [10.5, 10.5, 30.0], "elements": "Si O O Si Si O O O O Si O O O Si O Si O Si O O O O Si O Si Si Si Si O O Si O O O Si Si Si Si O O O O Si O O O Si O O O O O O O O Si O O O O O O O O O Si O Si O Si O Si O O O Hf O O Hf O Hf Hf Hf O O Hf Hf O Hf O O O Hf O Hf O O O O O Hf Hf O O Hf O Hf O O O O O O Hf Hf O O Hf O O O O O Hf O Hf O O O Hf O Hf O O O Hf Hf O O Hf O O O O O O Th O O Ra O Th Th Ra O Ra O O O O O Th O Ra", "tags": "01111010111010101101110001110011001101001000010100111111110111100010000121221121212121122221121111212221221111211112212212112222221221121211212111111111111111111111", "positions_angstrom": [[6.169, 8.598, 8.477], [9.289, 2.268, 12.168], [9.999, 3.159, 9.855], [10.104, 3.546, 11.5], [0.247, 7.439, 14.255], [3.147, 6.063, 6.718], [5.655, 8.062, 15.716], [7.966, 6.501, 5.974], [5.555, 7.938, 9.835], [8.169, 1.555, 11.204], [2.402, 7.554, 16.937], [3.481, 0.656, 8.138], [10.121, 8.018, 15.753], [1.668, 5.991, 7.408], [7.281, 0.451, 11.906], [1.436, 3.488, 6.109], [2.316, 0.848, 13.589], [3.702, 1.655, 13.3], [7.749, 8.847, 8.668], [4.226, 5.93, 14.607], [4.954, 1.358, 10.115], [2.082, 8.43, 10.952], [9.06, 3.06, 6.454], [9.16, 4.525, 7.099], [2.323, 1.757, 8.325], [9.492, 6.499, 11.708], [5.343, 6.424, 15.699], [1.128, 7.577, 9.985], [2.502, 4.258, 5.096], [5.231, 5.897, 5.318], [8.974, 8.014, 9.28], [9.021, 4.904, 11.589], [0.892, 1.212, 8.847], [1.892, 6.64, 8.888], [5.496, 7.514, 11.442], [2.1, 9.83, 14.157], [6.396, 6.218, 6.462], [6.315, 10.21, 12.981], [6.425, 4.864, 7.399], [9.197, 1.808, 7.488], [5.904, 8.796, 12.31], [5.918, 7.503, 7.318], [6.14, 3.351, 6.822], [2.119, 2.193, 6.773], [5.834, 2.175, 7.892], [2.872, 2.845, 9.381], [3.899, 4.96, 5.745], [6.377, 6.18, 11.661], [10.445, 3.09, 5.514], [4.702, 3.563, 6.073], [4.0, 7.006, 11.825], [3.544, 2.546, 11.941], [0.394, 6.482, 10.916], [9.519, 7.205, 13.137], [1.739, 6.928, 13.241], [4.096, 2.736, 10.446], [4.933, 4.096, 10.248], [8.896, 0.825, 9.919], [7.493, 2.953, 5.94], [4.709, 6.347, 17.236], [8.495, 7.346, 10.693], [0.913, 3.926, 12.296], [3.814, 2.809, 14.424], [9.209, 6.753, 8.306], [0.376, 6.528, 6.487], [5.028, 0.92, 8.556], [10.478, 8.613, 9.409], [9.854, 1.72, 8.97], [5.696, 10.062, 8.056], [9.309, 6.097, 6.857], [1.32, 4.409, 7.469], [2.739, 7.865, 12.343], [7.351, 10.021, 23.086], [4.907, 0.163, 16.592], [2.097, 2.286, 24.852], [5.601, 3.657, 23.377], [9.492, 0.931, 20.79], [3.459, 7.568, 19.672], [3.853, 6.24, 24.48], [6.654, 5.519, 15.67], [2.101, 3.656, 23.379], [7.647, 2.036, 20.794], [9.1, 8.907, 23.379], [4.328, 1.191, 19.669], [5.604, 5.095, 24.903], [0.942, 8.933, 17.258], [9.333, 1.951, 17.412], [7.349, 7.495, 22.895], [0.353, 6.242, 24.48], [0.348, 7.494, 22.895], [9.101, 7.537, 24.853], [5.281, 8.921, 21.241], [3.546, 9.802, 20.05], [5.602, 10.345, 24.902], [4.17, 8.864, 17.017], [4.271, 5.083, 20.201], [10.123, 0.013, 17.068], [8.95, 8.79, 21.147], [2.098, 7.535, 24.855], [0.022, 2.785, 18.769], [2.1, 8.906, 23.381], [7.352, 6.242, 24.479], [3.846, 7.494, 22.896], [6.525, 6.856, 20.231], [0.351, 0.993, 24.477], [0.351, 10.02, 23.089], [0.42, 2.421, 20.649], [5.246, 9.298, 18.7], [1.61, 0.812, 20.301], [3.253, 9.034, 13.306], [0.347, 2.244, 22.893], [7.721, 2.441, 18.852], [6.898, 0.342, 20.02], [0.26, 9.791, 20.67], [7.078, 8.826, 20.038], [9.101, 10.345, 24.903], [3.844, 2.244, 22.893], [5.956, 1.038, 18.147], [0.352, 4.771, 23.09], [2.102, 10.344, 24.903], [2.025, 3.565, 21.283], [5.598, 2.287, 24.848], [0.304, 8.57, 19.105], [4.676, 6.847, 20.982], [2.104, 5.094, 24.904], [3.851, 0.993, 24.478], [9.098, 2.287, 24.849], [3.851, 4.77, 23.089], [5.598, 7.536, 24.851], [9.101, 3.658, 23.377], [7.606, 0.784, 16.861], [7.352, 0.993, 24.476], [3.85, 10.02, 23.089], [7.85, 8.434, 18.227], [8.634, 3.856, 16.726], [5.6, 8.908, 23.378], [3.872, 3.045, 20.495], [7.346, 2.246, 22.892], [5.844, 3.168, 21.128], [10.487, 4.644, 16.454], [9.102, 5.095, 24.903], [9.138, 3.542, 21.219], [7.352, 4.772, 23.087], [0.708, 9.066, 13.828], [2.648, 9.809, 18.252], [2.137, 4.534, 16.191], [2.438, 4.766, 14.012], [2.375, 9.794, 15.737], [5.04, 0.728, 13.219], [9.912, 6.241, 20.543], [2.989, 3.49, 18.781], [8.009, 9.17, 16.177], [2.775, 5.674, 18.254], [2.675, 1.878, 16.887], [0.215, 2.676, 16.075], [6.619, 3.001, 14.965], [0.336, 5.813, 14.815], [0.42, 5.618, 18.13], [7.273, 2.816, 10.717], [5.452, 2.76, 17.356], [2.046, 9.013, 21.304], [6.944, 4.806, 10.129], [7.188, 10.057, 14.301], [6.781, 4.901, 18.347]]}, "structure_after_r2SCAN": {"cell_angstrom": [10.5, 10.5, 30.0], "elements": "Si O O Si Si O O O O Si O O O Si O Si O Si O O O O Si O Si Si Si Si O O Si O O O Si Si Si Si O O O O Si O O O Si O O O O O O O O Si O O O O O O O O O Si O Si O Si O Si O O O Hf O O Hf O Hf Hf Hf O O Hf Hf O Hf O O O Hf O Hf O O O O O Hf Hf O O Hf O Hf O O O O O O Hf Hf O O Hf O O O O O Hf O Hf O O O Hf O Hf O O O Hf Hf O O Hf O O O O O O Th O O Ra O Th Th Ra O Ra O O O O O Th O Ra", "tags": "01111010111010101101110001110011001101001000010100111111110111100010000121221121212121122221121111212221221111211112212212112222221221121211212111111111111111111111", "positions_angstrom": [[6.169, 8.598, 8.477], [9.219, 2.239, 12.118], [9.992, 3.153, 9.815], [10.068, 3.498, 11.476], [0.198, 7.308, 14.272], [3.147, 6.063, 6.718], [5.602, 7.932, 15.72], [7.966, 6.501, 5.974], [5.563, 7.901, 9.813], [8.13, 1.507, 11.142], [2.317, 7.403, 16.922], [3.481, 0.656, 8.138], [10.074, 7.864, 15.742], [1.668, 5.991, 7.408], [7.207, 0.424, 11.815], [1.436, 3.488, 6.109], [2.256, 0.699, 13.553], [3.617, 1.547, 13.295], [7.749, 8.847, 8.668], [4.202, 5.835, 14.558], [4.94, 1.348, 10.106], [2.048, 8.387, 10.992], [9.06, 3.06, 6.454], [9.16, 4.525, 7.099], [2.323, 1.757, 8.325], [9.468, 6.442, 11.696], [5.317, 6.291, 15.685], [1.111, 7.554, 10.005], [2.502, 4.258, 5.096], [5.231, 5.897, 5.318], [8.969, 8.008, 9.296], [8.975, 4.856, 11.552], [0.892, 1.212, 8.847], [1.892, 6.64, 8.888], [5.46, 7.508, 11.442], [2.05, 9.697, 14.178], [6.396, 6.218, 6.462], [6.288, 10.201, 12.963], [6.425, 4.864, 7.399], [9.197, 1.808, 7.488], [5.855, 8.796, 12.279], [5.918, 7.503, 7.318], [6.14, 3.351, 6.822], [2.119, 2.193, 6.773], [5.834, 2.175, 7.892], [2.897, 2.862, 9.34], [3.899, 4.96, 5.745], [6.373, 6.198, 11.67], [10.445, 3.09, 5.514], [4.702, 3.563, 6.073], [3.972, 6.964, 11.756], [3.424, 2.418, 11.915], [0.346, 6.425, 10.862], [9.477, 7.107, 13.127], [1.702, 6.792, 13.198], [4.059, 2.7, 10.481], [4.903, 4.062, 10.37], [8.921, 0.779, 9.889], [7.493, 2.953, 5.94], [4.638, 6.155, 17.192], [8.477, 7.308, 10.68], [0.882, 3.872, 12.231], [3.743, 2.687, 14.411], [9.209, 6.753, 8.306], [0.376, 6.528, 6.487], [5.028, 0.92, 8.556], [10.472, 8.6, 9.414], [9.854, 1.72, 8.97], [5.696, 10.062, 8.056], [9.309, 6.097, 6.857], [1.32, 4.409, 7.469], [2.712, 7.767, 12.372], [7.299, 9.714, 23.135], [4.851, 0.005, 16.618], [2.046, 1.979, 24.9], [5.55, 3.35, 23.425], [9.446, 0.649, 20.856], [3.428, 7.384, 19.668], [3.801, 5.934, 24.528], [6.627, 5.399, 15.612], [2.049, 3.349, 23.428], [7.595, 1.814, 20.83], [9.049, 8.6, 23.428], [4.232, 1.006, 19.698], [5.552, 4.788, 24.951], [0.883, 8.796, 17.298], [9.261, 1.781, 17.415], [7.298, 7.188, 22.944], [0.301, 5.935, 24.528], [0.296, 7.187, 22.943], [9.049, 7.23, 24.901], [5.226, 8.694, 21.279], [3.445, 9.612, 20.09], [5.551, 10.039, 24.951], [4.112, 8.719, 17.049], [4.252, 4.896, 20.209], [10.007, -0.181, 17.006], [8.877, 8.511, 21.191], [2.046, 7.229, 24.903], [0.028, 2.374, 18.792], [2.048, 8.599, 23.429], [7.301, 5.935, 24.527], [3.794, 7.187, 22.944], [6.49, 6.663, 20.251], [0.299, 0.686, 24.526], [0.299, 9.713, 23.137], [0.383, 2.117, 20.694], [5.146, 9.134, 18.738], [1.58, 0.502, 20.407], [3.238, 8.9, 13.362], [0.295, 1.937, 22.941], [7.682, 2.226, 18.896], [6.829, 0.128, 20.067], [0.197, 9.501, 20.755], [7.037, 8.624, 20.068], [9.049, 10.038, 24.951], [3.793, 1.937, 22.942], [5.871, 0.857, 18.216], [0.301, 4.464, 23.138], [2.05, 10.038, 24.952], [1.979, 3.27, 21.339], [5.547, 1.98, 24.897], [0.235, 8.385, 19.117], [4.632, 6.658, 20.993], [2.052, 4.787, 24.953], [3.8, 0.686, 24.526], [9.046, 1.98, 24.897], [3.8, 4.464, 23.138], [5.547, 7.23, 24.899], [9.05, 3.351, 23.425], [7.512, 0.657, 16.861], [7.3, 0.687, 24.524], [3.799, 9.713, 23.138], [7.749, 8.337, 18.218], [8.593, 3.694, 16.785], [5.549, 8.601, 23.427], [3.815, 2.879, 20.487], [7.295, 1.939, 22.941], [5.801, 2.92, 21.166], [10.411, 4.476, 16.45], [9.05, 4.789, 24.951], [9.118, 3.26, 21.264], [7.3, 4.466, 23.135], [0.68, 8.919, 13.799], [2.566, 9.63, 18.271], [2.072, 4.393, 16.211], [2.412, 4.66, 14.088], [2.296, 9.666, 15.748], [4.99, 0.683, 13.175], [9.738, 5.938, 20.632], [2.847, 3.353, 18.84], [7.945, 9.073, 16.19], [2.699, 5.517, 18.26], [2.567, 1.686, 16.961], [0.138, 2.519, 16.05], [6.487, 2.765, 15.147], [0.288, 5.674, 14.782], [0.354, 5.357, 18.16], [7.291, 2.757, 10.532], [5.329, 2.582, 17.507], [2.001, 8.715, 21.353], [6.908, 4.805, 10.174], [7.179, 10.066, 14.255], [6.703, 4.724, 18.396]]}, "run_times": ["melt and quench of 2 cells with the learned potential PET-MAD, 64 runs (164 atoms): 2,146 to 8,077 s each on 4 vCPUs (AMD EPYC, Intel Xeon).", "r²SCAN relaxation, 128 runs (164 atoms): 296 to 2,464 s each on 16 vCPUs (AMD EPYC, Intel Xeon).", "HSE06 single point, 4 runs (164 atoms): 992 to 1,272 s each on 16 vCPUs (Intel Xeon)."]}